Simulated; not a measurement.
{"formula": "AlTaO4", "space_group": "I4_1md", "property": "point defect", "of": {"defect": "O vacancy", "site": ["O", "8b", 0, 0.1997, 0.2486]}, "method": {"name": "HSE06 supercell at one k-point, with the atoms held where r²SCAN left them after a search in PBEsol, and corrected for its size", "program": "VASP 6.6.1, with our DFT code for the band gap and the permittivities, and pydefect 0.10.1 for the correction", "known_error": "Seven anion vacancies' levels were 0.5 eV from measured ones on average."}, "notes": ["In such a compound of Ta, HSE06's gap may be too wide as well as too narrow, and the levels' depths err with it.", "The remaining notes are on the crystal's structure and ground state.", "In a wide-gap oxide of Ti, V, Nb, Ta, Mo or W, the gap in r²SCAN is typically 0 to 15% below the measured edge of absorption, by our tests."], "caution": "Some of these results are doubtful; see the notes after them.", "structure": {"cell": {"a": 6.468, "c": 5.914}, "sites": [["Al", "4a", 0, 0, 0], ["Ta", "4a", 0, 0, 0.4895], ["O", "8b", 0, 0.1941, 0.7623], ["O", "8b", 0, 0.1997, 0.2486]], "relaxed_in": "r²SCAN", "starting_structure": "a calculated one from the Alexandria database"}, "values": {"host_band_gap_eV": 4.28, "stable_charges": [2, 1, 0], "further_charges_may_be_stable": true, "transition_levels": [{"charges": "+2/+1", "above_valence_band_eV": 3.41, "below_conduction_band_eV": 0.87}, {"charges": "+1/0", "above_valence_band_eV": 3.99, "below_conduction_band_eV": 0.29}]}, "ground_state": {"method": "r²SCAN", "program": "our DFT code", "energy_above_hull_meV_per_atom": 42, "magnetic_order": "none"}, "notes_on_the_results": {"notes": ["Charges from +2 to 0 were calculated, in a supercell of 96 atoms whose images lie 10.9 Å apart. There, at one mean-value k-point, away from Γ, VASP relaxed seven defect structures with PBEsol, and then, with r²SCAN, the best at each charge that the defect held. A relaxation stops, often at its first step in the second functional, once it is predicted to gain under 4 meV more in the first or 8 meV in the second, and that gain is counted. One that runs out of steps may have up to 50 meV left. The size correction (after Kumagai and Oba) uses a static permittivity of 18 to 35 by axis. Of two sites it is on the one that is lowest at a charge of +2, by 0.27 eV in PBEsol. Its other charges were started only there, and on another site its levels may differ.", "VASP then ran HSE06 on three of the defect's structures and on the perfect cell, with the atoms held. Those are the states that were stable in r²SCAN or might become so, and the hybrid hasn't tested any other charge. The valence-band top is the perfect cell's highest level, moved by r²SCAN's step from its k-point to the true top, and the gap of 4.3 eV is HSE06's by our DFT code. These values leave out spin–orbit coupling, which narrows the ground state's gap by 0.03 eV.", "As the Fermi level rises through the gap, the defect's charge goes from +2 to +1, then 0. (+2/+1) lies 3.41 eV above the valence-band top and 0.87 eV below the conduction-band bottom. (+1/0) lies 3.99 eV above the valence-band top and 0.29 eV below the conduction-band bottom. No negative state was found to be stable in the gap.", "Counting from the valence-band top, the study from r²SCAN's energies, in the same gap, has (+2/+1) at 3.36 eV; (+1/0) at 3.94 eV.", "At a charge of +2, its nearest Ta (at first 1.92 Å away) moves about 0.4 Å outwards, and its 2 nearest Al (at first 1.95 Å away) move about 0.25 Å outwards. At a charge of +1, with one unpaired electron and 74% of the atoms' spin on one Ta, its nearest Ta (at first 1.92 Å away) moves about 0.25 Å outwards, and its 2 nearest Al (at first 1.95 Å away) move about 0.2 Å outwards. At a charge of 0, its nearest Ta (at first 1.92 Å away) moves about 0.2 Å inwards, and its 2 nearest Al (at first 1.95 Å away) move about 0.05 Å outwards.", "No run was made at a negative charge, since the search stops where PBEsol shows no level of the defect's own for more electrons, so such a state isn't ruled out.", "The remaining notes are on the crystal's structure and ground state.", "The crystal lies 42 meV per atom above another structure of this formula, a measured one (COD 9004254) in space group Pbcn."]}, "run_times": {"this_property": ["Our DFT code, r²SCAN single point (12 atoms, 72 k-points): 15 s on 4 vCPUs (Intel Xeon).", "Our DFT code, HSE06 single point (12 atoms, 45 k-points): 11 s on 16 vCPUs (AMD EPYC).", "Our DFT code, r²SCAN single point with band energies (12 atoms, 192 k-points, bands at 4 k-points): 7 s on 4 vCPUs (Intel Xeon).", "Our DFT code, r²SCAN DFPT Γ-point phonons, permittivity and Born charges with their ground state (12 atoms, 72 k-points, further k-points of its own for the field's response): 22 s on 16 vCPUs (AMD EPYC).", "pydefect, finite-size charge corrections, 9 runs: 2 to 3 s each on 4 vCPUs (AMD EPYC), summing to 21 s.", "Its runs, timed or not, include those on the perfect crystal, and the semilocal search for the defect's structures."]}}